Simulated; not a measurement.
{"formula": "Mo2N", "space_group": "I4_1/amd", "property": "dilute substitutional solute", "of": {"solute": "Zr", "on_the_site_of": "Mo"}, "method": {"name": "r²SCAN supercell, relaxed in a fixed cell and corrected for its strain", "program": "dft", "known_error": "In pure non-magnetic metals, plain r²SCAN missed 22 measured heats of solution by 0.13 eV on average and up to 0.5, 32 changes of volume by 0.6 Å³ and up to 3.8, with transition metals' the worst, and 18 bindings with a vacancy by 0.07 eV and up to 0.2, and all three heats at saturation were 0.3 to 0.7 eV too high; no compound was checked."}, "notes": ["One atom of Zr took the place of one of Mo in a supercell of 72 atoms that repeats every 9.9 Å, and the atoms were relaxed in the fixed cell.", "No site between the atoms was calculated. Each relaxation kept its starting symmetry, so a lower form with less would have been missed. Zero-point motion and the entropy of vibrations are left out.", "The remaining notes are on the crystal's structure and ground state.", "A real form can lie above another if it is made at high pressure or temperature. DFT can also misrank two forms, as r²SCAN puts rutile above anatase, and hcp Co above bcc."], "caution": "The crystal's structure or ground state is in some doubt; see the notes after the results.", "structure": {"origin_choice": 2, "cell": {"a": 4.256, "c": 7.922}, "sites": [["Mo", "8e", 0, 0.25, 0.1386], ["N", "4a", 0, 0.75, 0.125]], "relaxed_in": "r²SCAN", "starting_structure": "a measured one from the Crystallography Open Database"}, "values": {"replaces": "Mo", "heat_of_solution_from_its_element_eV": -1.85, "chemical_potential_of_the_replaced_atom_for_that_heat_from_its_element_eV": 0.0, "heat_of_solution_at_saturation_eV": 1.1, "change_of_volume_Å3_per_solute_atom": 4.6}, "ground_state": {"method": "r²SCAN", "program": "dft", "energy_above_hull_meV_per_atom": 44, "magnetic_order": "none"}, "notes_on_the_results": {"notes": ["Its heat of solution on Mo is −1.85 eV, counted from ω-Zr (space group P6/mmm, lower in r²SCAN than its usual form), so dissolving it gives off heat. That is for the growth of the host that favours the solute most, with a chemical potential, counted from the element at 0 K, of 0.00 eV for Mo, in equilibrium with solid Mo₅N₆ (structure by analogy). At saturation the heat on Mo is 1.10 eV, with chemical potentials, counted from the elements at 0 K, of −2.95 eV for Zr and 0.00 eV for Mo, in equilibrium with elemental Mo and solid ZrMoN₂ from Alexandria. The higher that is, the less dissolves there. The other elements' sites weren't calculated, and may be cheaper. The host lies 44 meV per atom above its competing phases, which set the chemical potentials. Its own atoms' are on average that much higher, and one element's may be several times that, which would shift the heats.", "Relaxing moves the nearest atoms: 3 N by 0.06 Å outwards on average. By the cell's stress and the host's bulk modulus, each atom of Zr would swell the crystal by 4.6 Å³, or 39% of a mean atom's volume. For the fixed cell's strain, 0.02 eV has been taken off its energy there. The Zr has next to no moment.", "The remaining notes are on the crystal's structure and ground state.", "Another structure of this formula, one built by analogy with a form of Tc₂N, in space group P6_3/mmc, lies 25 meV per atom below the crystal."]}, "run_times": {"this_property": ["Choice of a supercell: 2 s on 16 vCPUs (Intel Xeon).", "r²SCAN single point, 6 runs: from 18 s (6 atoms, 2,160 k-points) to 6.3 min (72 atoms, 180 k-points) on 16 vCPUs (AMD EPYC), summing to 14 min.", "r²SCAN relaxation in a fixed cell, 2 runs (72 atoms, 3×3×3 k-mesh): 2.1 min (6 steps) and 3.2 min (10 steps) on 16 vCPUs (AMD EPYC).", "Together these used 5.2 vCPU-hours.", "Its runs, timed or not, include those on the perfect crystal, but not any shared ones behind its elements' energies and its competing phases."]}}